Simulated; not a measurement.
{"formula": "HgPu2O2", "space_group": "I4/mmm", "property": "plasma frequency and Fermi velocity", "method": {"name": "r²SCAN", "program": "The DFT code and BoltzTraP2 26.3.1", "known_error": "In our tests on 28 metals, its plasma frequencies missed the measured ones by 13% in the median and were mostly too high, most of all in the magnets Fe and FeSn, at 1.7 and 2.6 times the measured."}, "notes": ["BoltzTraP2 interpolated the bands from 853 irreducible k-points. The sums over the Fermi surface are at 300 K, without spin–orbit coupling. The plasma frequency is Drude's, unscreened. All electrons are taken to have one mean free path λ, which isn't calculated. Correlations that make electrons heavier are left out.", "In reality an actinide's 5f bands are much changed by spin–orbit coupling and by correlation, which are left out, so these figures are only a rough guide wherever those bands reach the Fermi level.", "These are the figures of the magnetic order that is given, and can change much with that order.", "The remaining notes are on the crystal's structure and ground state.", "A partly filled 5f shell has several states in r²SCAN, and a calculation can end in one that is up to 0.1 eV per atom above the lowest, with another gap and another ranking of the magnetic orders. In our tests, r²SCAN's volumes for metals with moments on plutonium ran from 6% too small to 10% too large.", "The ground state's moments on plutonium are the spins alone, without the orbital moments that spin–orbit coupling brings. The real moments on plutonium, and their order, may be quite different, and in many such metals they vanish.", "DFT can miss strong correlation in the 5f bands of plutonium, so the real states at the Fermi level may be quite different.", "Without a U, r²SCAN can turn an insulating oxide or halide with moments into a metal.", "r²SCAN can give a metal moments that are too large, or that the real one lacks, and can choose the wrong order."], "caution": "The crystal's structure or ground state is in some doubt; see the notes after the results.", "structure": {"cell": {"a": 4.005, "c": 12.431}, "sites": [["Hg", "2a", 0, 0, 0], ["Pu", "4e", 0, 0, 0.3448], ["O", "4d", 0, 0.5, 0.25]], "relaxed_in": "r²SCAN", "starting_structure": "a guess, made by putting other elements into another crystal's structure, and relaxing or resizing it with learned potentials"}, "values": {"plasma_frequency_eV": 2.08, "rms_fermi_velocity_1e5_m_per_s": 1.99, "resistivity_times_mean_free_path_1e-16_ohm_m2": 33.7, "lowest_plasma_frequency_eV": 0.84, "highest_plasma_frequency_eV": 2.48, "resistivity_times_mean_free_path_along_best_axis_1e-16_ohm_m2": 25.7, "resistivity_times_mean_free_path_along_worst_axis_1e-16_ohm_m2": 88.6}, "ground_state": {"method": "r²SCAN", "program": "dft", "energy_above_hull_meV_per_atom": 5, "magnetic_order": "antiferromagnetic"}, "notes_on_the_results": {"notes": ["The plasma frequency is 2.48 eV in the ab plane and 0.84 along c, with a root mean square of 2.08. On their own k-mesh, these sums have 0.83 states per eV and atom at the Fermi level.", "The resistivity times λ is 25.7 × 10⁻¹⁶ Ω m² in the ab plane and 88.6 along c, with a harmonic mean of 33.7.", "The remaining notes are on the crystal's structure and ground state.", "In its magnetic order, a distortion strains the crystal by up to 0.4%, which is averaged out in the structure that is given."]}, "run_times": {"this_property": ["r²SCAN single point with band energies, 5 runs (10 atoms, 480 k-points, spin-polarised): from 90 s (bands at 320 k-points) to 3.0 min (bands at 853 k-points) on 16 vCPUs (Intel Xeon), summing to 11 min.", "BoltzTraP2, band interpolation and Boltzmann transport, 3 runs (10 atoms): from 5 s (12 bands, 111 irreducible k-points) to 11 s (14 bands, 853 irreducible k-points) on 4 vCPUs (AMD EPYC), summing to 22 s.", "Together these used 2.8 vCPU-hours."]}}